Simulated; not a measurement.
{"title": "The resistivity that dilute Ru adds to Ta", "method": "Plane-wave PAW DFT in our DFT code, at 570 eV with a Fermi–Dirac smearing of 0.1 eV. In a small cell of 64 sites, r²SCAN relaxed each defect from one or more shaken starts with no symmetry, and the lowest end was searched for lower electronic and magnetic states in each functional but LAK, which is run without spin, and only where r²SCAN finds no moment. A moment that gains under 0.01 eV is dropped. That form, and up to two within 0.2 eV of it, were then relaxed with their symmetry held in a large cell of 216 sites at the crystal's own lattice, which chose between them. The resistivity is that of a lone defect in the infinite metal, to all orders in the large cell's self-consistent potential (on 4×4×4 k-points), and is averaged over its equivalent sites and orientations. One at.% is one defect for each 100 of the crystal's atoms. PBEsol, RPBE and LAK take the same structure, scaled to their own volume of the crystal. It's the cold, dilute limit, with no phonons, clusters or Kondo effect, and with no spin–orbit coupling unless that is named.", "our tests": "In our r²SCAN tests on about ten symmetric defects in six good metals, a denser mesh or a smearing of 0.04 eV changed the resistivity by at most 2%, and a cell of half the size by at most 4% (or 5% for one very weak scatterer). On 28 impurities' places, about twice as many fresh starts of the same kinds found nothing lower by more than about 0.01 eV, but other kinds of start often did. The functionals' spread is no bound on the error. Where H, B, C, N, O, F, P, S, Cl or Ar stands for a host atom, it was also searched from farther off that site. That found a lower form or pair at about one site in five, as their records say. Other guests had that search only in a few roomy hosts. About 600 of the searched sites also had a wider search in VASP, which led to a still lower form or pair at about 4% of them, so some of the rest probably have one too.", "lab check": "This method passed its lab check on elemental metals. The main method differed from the measured residual resistivities of 67 solutes and vacancies, in 12 elemental metals, by 30% on average, where our limit for passing is 35%. The 6 vacancies were off by a factor of 1.6 on average (5 too high), and the 12 solutes in cobalt by a factor of 1.6 on average (11 too low). The worst was a magnetic solute, too low by a factor of 4.9 in r²SCAN, but within a quarter in three other functionals. The main method differed from 6 less certain values, among them Ru's only two, by a factor of 2.3 on average. We found no measurement for Rh, Ir or a compound.", "host": {"formula": "Ta", "structure": "bcc", "space group": "Im-3m (229)", "a, b and c in r²SCAN, Å": [3.305, 3.305, 3.305]}, "defects": [{"defect": "Ru on the Ta site", "the added resistivity in the dilute limit, in µΩ·cm per at.%, as a mean over directions": {"r²SCAN": 1.86, "PBEsol": 1.75, "RPBE": 1.87, "LAK": 2.15}, "the methods' range, as % of their mean": 21, "that resistivity from the small cell, in r²SCAN": {"relaxed": 1.89, "with the host's atoms left on their sites": 1.47, "relaxed, with spin–orbit coupling": 2.01}, "the relaxed defect, in r²SCAN": {"nearest atoms' distances from it, Å (and those of their sites in the perfect crystal)": ["8 Ta at 2.80 (2.86)", "6 Ta at 3.33 (3.31)"], "largest move of a host atom, Å": 0.06, "swelling of the crystal at a fixed number of sites, Å³, from the stress": -5.8, "Bader charge, e": -1.45}, "search": {"starts": 1}}], "series": ["The resistivity of Ru in place of an atom in conductors for wiring", "The resistivity of foreign atoms on the Ta site of Ta"], "structures, in r²SCAN": {"crystal": {"primitive vectors, Å": [[-1.6527, 1.6527, 1.6527], [1.6527, -1.6527, 1.6527], [1.6527, 1.6527, -1.6527]], "atoms, Å": ["Ta 0 0 0"], "supercell, in primitive vectors": [[6, 0, 0], [0, 6, 0], [0, 0, 6]]}, "Ru on the Ta site": {"place in the crystal, Å": [0.0, 0.0, 0.0], "nearest atoms, from there": ["Ru 0 0 0", "Ta 1.616 1.616 -1.616", "Ta -1.616 -1.616 1.616", "Ta 1.616 -1.616 1.616", "Ta -1.616 1.616 -1.616", "Ta -1.616 1.616 1.616", "Ta 1.616 1.616 1.616", "Ta 1.616 -1.616 -1.616", "Ta -1.616 -1.616 -1.616", "Ta 3.332 0 0", "Ta -3.332 0 0", "Ta 0 3.332 0", "Ta 0 0 3.332", "Ta 0 -3.332 0", "Ta 0 0 -3.332", "Ta 0 -3.292 3.292", "Ta 0 3.292 -3.292", "Ta -3.292 0 3.292", "Ta 3.292 3.292 0", "Ta 3.292 0 3.292", "Ta -3.292 3.292 0", "Ta 0 3.292 3.292", "Ta 0 -3.292 -3.292", "Ta 3.292 0 -3.292", "Ta 3.292 -3.292 0", "Ta -3.292 0 -3.292", "Ta -3.292 -3.292 0"]}}, "run_times": ["r²SCAN relaxation of the perfect crystal in our DFT code (1 atoms): 8 s on 8 vCPUs (AMD EPYC).", "r²SCAN relaxations from several starts, without symmetry, in our DFT code (64 atoms): 1,726 s on 16 vCPUs (Intel Xeon 6975P-C).", "r²SCAN search for lower electronic states in our DFT code (64 atoms): 2,893 s on 16 vCPUs (AMD EPYC 9755).", "PBEsol stresses of the perfect crystal, for its volume, in our DFT code (1 atoms): 8 s on 8 vCPUs (AMD EPYC).", "PBEsol search for lower electronic states in our DFT code (64 atoms): 492 s on 16 vCPUs (Intel Xeon).", "RPBE stresses of the perfect crystal, for its volume, in our DFT code (1 atoms): 8 s on 8 vCPUs (AMD EPYC).", "RPBE search for lower electronic states in our DFT code (64 atoms): 917 s on 16 vCPUs (Intel Xeon 6975P-C).", "r²SCAN relaxation in our DFT code (216 atoms): 418 s on 16 vCPUs (Intel Xeon).", "r²SCAN residual resistivity in our DFT code, in which at least one calculation stopped for want of memory: 972 s on 16 vCPUs (AMD EPYC 9755).", "r²SCAN residual resistivity in our DFT code (216 atoms): 866 s on 32 vCPUs (AMD EPYC 9755).", "PBEsol residual resistivity in our DFT code, in which at least one calculation stopped for want of memory: 762 s on 16 vCPUs (AMD EPYC 9755).", "PBEsol residual resistivity in our DFT code (216 atoms): 760 s on 32 vCPUs (AMD EPYC 9755).", "RPBE residual resistivity in our DFT code, in which at least one calculation stopped for want of memory: 1,612 s on 16 vCPUs (Intel Xeon).", "RPBE residual resistivity in our DFT code (216 atoms): 785 s on 32 vCPUs (AMD EPYC 9755).", "LAK stresses of the perfect crystal, for its volume, in our DFT code (1 atoms): 8 s on 8 vCPUs (AMD EPYC).", "LAK residual resistivity in our DFT code, in which at least one calculation stopped for want of memory: 186 s on 16 vCPUs (AMD EPYC 9R45).", "LAK residual resistivity in our DFT code (216 atoms): 466 s on 32 vCPUs (AMD EPYC).", "r²SCAN residual resistivity in our DFT code, 2 runs (64 atoms): 81 to 93 s each on 16 vCPUs (AMD EPYC).", "r²SCAN+SOC residual resistivity in our DFT code, in which at least one calculation stopped for want of memory: 659 s on 16 vCPUs (Intel Xeon).", "r²SCAN+SOC residual resistivity in our DFT code (64 atoms): 411 s on 32 vCPUs (AMD EPYC).", "r²SCAN single point on the perfect supercell in our DFT code, 2 runs (64 to 216 atoms): 75 to 311 s each on 16 vCPUs (Intel Xeon, Intel Xeon 6975P-C).", "PBEsol single point on the perfect supercell in our DFT code (216 atoms): 241 s on 16 vCPUs (Intel Xeon 6975P-C).", "RPBE single point on the perfect supercell in our DFT code (216 atoms): 141 s on 16 vCPUs (AMD EPYC).", "r²SCAN stresses of the perfect crystal, for its volume, in our DFT code (1 atoms): 9 s on 8 vCPUs (AMD EPYC)."]}